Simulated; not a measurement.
{"formula": "BaSrZn2Ga2", "space_group": "P-3m1", "property": "Bader charges", "method": {"name": "r²SCAN, with Bader's analysis of the density", "program": "our DFT code", "known_error": "In our tests on over 100 crystals, our DFT code's and VASP's mean charges of an element differed by 0.01 e in the median, and by about 0.3 e at most, in perchlorates, where our DFT code's match a calculation with all the electrons."}, "notes": ["A Bader charge is not an oxidation state: in a salt it's usually smaller, and in an alloy it also counts how the atoms share the space.", "Our own script averages the atoms' charges, and gives any maximum of the density on a bond between two like atoms of a non-metal or metalloid to those atoms.", "Electrons between the atoms, as in an electride, count as an atom's unless the density has a maximum there."], "caution": "The crystal's structure or ground state is in some doubt; see the notes after the results.", "values": {"mean_charges_e": {"Ba": 1.2, "Sr": 1.37, "Zn": -0.46, "Ga": -0.83}, "mean_basin_volumes_Å3": {"Ba": 29.8, "Sr": 20.1, "Zn": 24.9, "Ga": 30.4}}, "structure": {"cell": {"a": 4.512, "c": 9.102}, "sites": [["Ba", "1a", 0, 0, 0], ["Sr", "1b", 0, 0, 0.5], ["Zn", "2d", "1/3", "2/3", 0.2703], ["Ga", "2d", "1/3", "2/3", 0.7351]], "relaxed_in": "r²SCAN", "starting_structure": "a calculated one from the Alexandria database"}, "ground_state": {"method": "r²SCAN", "program": "our DFT code", "energy_above_hull_meV_per_atom": 29, "magnetic_order": "antiferromagnetic"}, "notes_on_the_results": {"notes": ["The remaining notes are on the crystal's structure and ground state.", "Only some starts reach its moments, and DFT often gives such a metal moments that the real one lacks, so this one's may not be real."]}, "run_times": {"this_property": ["Our DFT code, r²SCAN single point with Bader charges (12 atoms, 288 k-points, spin-polarised): 30 s on 16 vCPUs (AMD EPYC)."]}}